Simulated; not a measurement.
{"formula": "MnInCr4Se8", "space_group": "F-43m", "property": "Bader charges", "method": {"name": "r²SCAN, with Bader's analysis of the density", "program": "our DFT code", "known_error": "In our tests on over 100 crystals, our DFT code's and VASP's mean charges of an element differed by 0.01 e in the median, and by about 0.3 e at most, in perchlorates, where our DFT code's match a calculation with all the electrons."}, "notes": ["Sites are numbered by element in the order of the structure's list, and are given only where an element's atoms differ by 0.05 e or more.", "A Bader charge is not an oxidation state: in a salt it's usually smaller, and in an alloy it also counts how the atoms share the space.", "Our own script averages the atoms' charges, and gives any maximum of the density on a bond between two like atoms of a non-metal or metalloid to those atoms.", "Electrons between the atoms, as in an electride, count as an atom's unless the density has a maximum there.", "The remaining notes are on the crystal's structure and ground state.", "Without a U, r²SCAN can turn an insulating sulfide or selenide with moments into a metal, as r²SCAN did GaV₄S₈ in our tests, though most such metals had no gap in HSE06 either.", "r²SCAN can give a metal moments that are too large, or that the real one lacks, and can choose the wrong order."], "structure": {"cell": {"a": 10.8}, "sites": [["Mn", "4a", 0, 0, 0], ["In", "4c", 0.25, 0.25, 0.25], ["Cr", "16e", 0.6272, 0.6272, 0.6272], ["Se", "16e", 0.3896, 0.3896, 0.3896], ["Se", "16e", 0.8647, 0.8647, 0.8647]], "relaxed_in": "r²SCAN", "starting_structure": "a calculated one, made by putting other elements into a structure from the Materials Project or the Crystallography Open Database and relaxing it with the learned potential PET-OMat"}, "values": {"mean_charges_e": {"Mn": 1.14, "In": 1.09, "Cr": 1.25, "Se": -0.9}, "charges_of_unlike_sites_e": {"Se1": -0.86, "Se2": -0.95}, "mean_basin_volumes_Å3": {"Mn": 15.9, "In": 21.9, "Cr": 11.2, "Se": 29.0}}, "ground_state": {"method": "r²SCAN", "program": "our DFT code", "energy_above_hull_meV_per_atom": 13, "magnetic_order": "ferromagnetic"}, "notes_on_the_results": {"notes": ["The remaining notes are on the crystal's structure and ground state.", "The ground state's Fermi level lies about 0.7 eV above a gap of about 0.4 eV, with 1 electron between them for every 14 atoms."]}, "run_times": {"this_property": ["Our DFT code, r²SCAN single point with Bader charges (14 atoms, 7×7×7 k-mesh, spin-polarised): 38 s on 16 vCPUs (AMD EPYC)."]}}